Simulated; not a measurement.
{"formula": "Rb3Tl2I5", "space_group": "C2/m", "property": "point defect", "of": {"defect": "Rb vacancy", "site": ["Rb", "4i", 0.2038, 0, 0.7958]}, "method": {"name": "HSE06 supercell at one k-point, with the atoms held where r²SCAN+rVV10 left them after a search in PBEsol, and corrected for its size", "program": "VASP 6.6.1, with our DFT code for the band gap and the permittivities, and pydefect 0.10.1 for the correction", "known_error": "This sort of defect wasn't checked systematically, but donors' levels deeper than 0.1 eV were 0.3 eV from measured ones on average, and anion vacancies' 0.5 eV; it binds localised holes less deeply than our study in r²SCAN, by up to 2 eV in the widest gaps."}, "notes": ["In such a compound of Tl, HSE06's gap may be too wide as well as too narrow, and the levels' depths err with it.", "The remaining notes are on the crystal's structure and ground state.", "Without spin–orbit coupling, the gap in r²SCAN+rVV10 of a halide of Tl or Pb is typically about 10% too narrow.", "With spin–orbit coupling a gap in r²SCAN+rVV10 is usually too narrow, so it needn't be nearer the real one than the gap without."], "caution": "Some of these results are doubtful; see the notes after them.", "structure": {"cell": {"a": 16.777, "b": 5.072, "c": 12.377, "beta": 119.38}, "sites": [["Rb", "2a", 0, 0, 0], ["Rb", "4i", 0.2038, 0, 0.7958], ["Tl", "4i", 0.4021, 0, 0.5961], ["I", "2c", 0, 0, 0.5], ["I", "4i", 0.1962, 0, 0.3111], ["I", "4i", 0.402, 0, 0.1075]], "relaxed_in": "r²SCAN+rVV10", "starting_structure": "a calculated one from the Alexandria database"}, "values": {"host_band_gap_eV": 3.81, "stable_charges": [0, -1], "further_charges_may_be_stable": true, "transition_levels": [{"charges": "0/-1", "above_valence_band_eV": null, "below_conduction_band_eV": null}]}, "ground_state": {"method": "r²SCAN+rVV10", "program": "our DFT code", "energy_above_hull_meV_per_atom": 13, "magnetic_order": "none"}, "notes_on_the_results": {"notes": ["Charges from +1 to −1 were calculated, in a supercell of 50 atoms whose images lie 12.4 Å apart. There, at one mean-value k-point, away from Γ, VASP relaxed ten defect structures with PBEsol, and then, with r²SCAN+rVV10, the best at each charge that the defect held. A relaxation stops, often at its first step in the second functional, once it is predicted to gain under 4 meV more in the first or 8 meV in the second, and that gain is counted. One that runs out of steps may have up to 50 meV left. The size correction (after Kumagai and Oba) uses a static permittivity of 6.9 to 8.9 by axis. Of two sites it is on the one that is lowest at a charge of −1, by 0.02 eV in PBEsol. Its other charges were started only there, and on another site its levels may differ.", "VASP then ran HSE06 on two of the defect's structures and on the perfect cell, with the atoms held. Those are the states that were stable in r²SCAN or might become so, and the hybrid hasn't tested any other charge. The valence-band top is the perfect cell's highest level, moved by r²SCAN's step from its k-point to the true top, and the gap of 3.8 eV is HSE06's by our DFT code. These values leave out spin–orbit coupling, which narrows the ground state's gap by 0.44 eV.", "As the Fermi level rises through the gap, the defect's charge goes from 0 to −1. (0/−1) isn't settled: at a charge of 0, the study in r²SCAN, with self-interaction taken out, traps its hole, and the hybrid binds it less than that study does, and by under 0.6 eV if at all, on a structure from that study. It isn't known whether the defect can turn positive.", "Counting from the valence-band top, the study from r²SCAN+rVV10's energies, in the same gap, has (0/−1) at 0.85 eV. That study's energy at a charge of 0 isn't plain r²SCAN's, whose self-interaction tends to spread a carrier. The trapped hole's energy is taken from its orbital, as calculated in the same structure without that carrier.", "At a charge of −1, its 6 nearest I (at first 3.58 to 3.65 Å away) move by up to 0.2 Å outwards.", "With self-interaction taken out, the study in r²SCAN traps a hole 0.85 eV from the valence-band top, at a charge of 0. Methods can differ by half an eV or more on such a carrier, even on one structure.", "These further numbers aren't settled. A state at a charge of 0 isn't counted, since a carrier is bound less than in r²SCAN with its self-interaction taken out. If it is counted, then by HSE06's own states, at 0 and −1, (0/−1) lies 0.44 eV above the valence-band top.", "No starting structure put a second hole into the first one's distortion, so a state with two may lie lower than any here, which would deepen its level or add one."]}, "run_times": {"this_property": ["Our DFT code, r²SCAN single point, 2 runs (10 atoms): 10 s (20 k-points) and 22 s (108 k-points) on 4 vCPUs (Intel Xeon).", "Our DFT code, r²SCAN single point with band energies (10 atoms, 20 k-points, bands at 62 k-points): 12 s on 16 vCPUs (Intel Xeon).", "Our DFT code, r²SCAN single point with band energies, 2 runs (10 atoms): 16 s (54 k-points, bands at 4 k-points) and 44 s (20 k-points, bands at 44 k-points) on 4 vCPUs (Intel Xeon).", "Our DFT code, HSE06 single point with band energies (10 atoms, 16 k-points, bands at 4 k-points): 77 s on 16 vCPUs (AMD EPYC).", "Our DFT code, r²SCAN DFPT Γ-point phonons, permittivity and Born charges with their ground state (10 atoms, 20 k-points, further k-points of its own for the field's response): 71 s on 16 vCPUs (Intel Xeon).", "pydefect, finite-size charge corrections, 19 runs: 2 to 3 s each on 4 vCPUs, summing to 40 s.", "Its runs, timed or not, include those on the perfect crystal, and the semilocal search for the defect's structures."]}}